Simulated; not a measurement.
{"material": "amorphous SiO₂/largely crystalline HfO₂ with an oxide layer of 75% Zr and 25% Ce", "family": "dipole layers between amorphous silica and largely crystalline hafnia", "design": {"dopant": "Ce", "codopant": "Zr", "share": 75}, "added_cations_1e14_per_cm2": {"Ce": 1.81, "Zr": 5.44}, "method": "Learned potentials made this structure. NEP89 quenched the two films, and PET-MAD relaxed them, and then, with every mass set to 25 u, melted the middle of the stack at 5000 K, held it at 3200 K for 4.5 ps, cooled it to 1400 K in 9 ps and then to 100 K, and relaxed it. r²SCAN at 500 eV (PAW, Γ point, dipole correction) then relaxed it for up to 12 steps, towards 0.12 eV/Å. Atoms tagged 0 stayed where the potentials put them, and those tagged 2 moved as one body. The undoped stacks' and crystalline oxides' values were calculated beforehand in the DFT code, with the same PAW files. A threshold shift is the vacuum step of a blank, which is the same stack with a layer of HfO₂, less this stack's.", "check_against_measurements": "This method missed its check: for six elements, differences between mean shifts were 0.32 V off, where 0.25 was allowed and predicting no change gives 0.44. That supports a large change's direction, and not its size. The other quantities are unchecked. No measured shift was compared for Ce. No measured shift was compared for Zr.", "limits": "There is no silicon channel, gate metal or fixed charge, and the layer was put at the interface by hand. The potentials have no explicit long-range electrostatics. PET-MAD's energies favour large dipoles more than r²SCAN's do, so it probably exaggerates differences between layers. The slab's free faces can set its gap. The melt's height is fixed by an assumed volume for each oxide, which the added thickness mostly repeats.", "note": "This is one small glass. Its step scatters from glass to glass by 0.6 to 1.2 V, depending on the layer, so only the mean of many is a prediction. A state's shares are as the DFT code divides it among the atoms, and another division would give other shares.", "zero_of_the_shifts": "The blank only adds HfO₂ to HfO₂, which should shift nothing, yet its vacuum step lies 0.26 ± 0.05 V from that of the stack with no layer, for an unknown cause. So the zero of these shifts is unsure by about that much, and those from the blank were mostly more negative than the measured ones.", "threshold_shift_of_all_cells_V": {"mean": -0.289, "standard_error": 0.06, "cells": 124, "mean_from_the_stack_with_no_layer": -0.02}, "r2SCAN": {"vacuum_step_hafnia_less_silica_eV": -0.774, "slab_gap_eV": 1.301, "highest_filled_state_shares": {"Si": 0.0, "O": 0.95, "Hf": 0.05, "Ce": 0.0, "Zr": 0.0}, "lowest_empty_state_shares": {"Si": 0.0, "O": 0.04, "Hf": 0.0, "Ce": 0.95, "Zr": 0.0}, "threshold_shift_V": -0.842, "largest_force_left_eV_per_angstrom": 0.113, "dopants": {"Ce": {"effective_coordination_number": 4.34, "oxygen_bond_angstrom": 2.182, "share_of_its_oxygens_on_Si": 0.5, "share_of_its_oxygens_on_Hf": 0.3}, "Zr": {"effective_coordination_number": 5.04, "oxygen_bond_angstrom": 2.08, "share_of_its_oxygens_on_Si": 0.36, "share_of_its_oxygens_on_Hf": 0.52}}, "Si_O_Si_bridges": 42, "oxygens_on_one_Si": 12, "O_O_bonds": 0}, "structure_from_the_learned_potentials": {"cell_angstrom": [10.5, 10.5, 29.0], "elements": "Si O Si O O O O O O Si O O O O Si Si O Si O Si O O O O Si O Si Si O O Si O O Si Si Si O O O Si O Si O O O Si Si Si Si O O O O O O O O O O O Si Si O O Si O O Si O O O O Hf O O O O O O O O O O O Hf Hf Hf O Hf O O O O O Hf Hf O O Hf O Hf O O O Hf O O O O Hf Hf O O Hf O O O O Hf Hf O O Hf Hf O O Hf O O Hf O O O Hf Hf O O O Hf O Hf O Hf O Ce O Zr O O O O Zr Zr O O O O O O O O Zr Zr Zr O O Ce O", "tags": "111010101100101011100001100001100000100110101101111001101110001000011100111121222112111212221112212122221211222122212111211211122111122112212222111111111111111111111111", "positions_angstrom": [[4.952, 9.219, 11.228], [10.489, 1.354, 10.386], [4.306, 7.37, 13.453], [9.895, 1.526, 6.107], [6.269, 1.643, 12.216], [2.95, 8.216, 5.385], [9.68, 5.878, 10.602], [3.954, 6.67, 8.81], [0.438, 3.817, 11.503], [10.277, 2.355, 11.684], [7.539, 0.433, 5.339], [5.524, 9.154, 5.31], [5.58, 7.819, 14.449], [8.316, 4.594, 7.751], [7.767, 9.405, 11.393], [4.426, 3.384, 8.633], [3.628, 2.048, 12.57], [6.96, 5.326, 8.454], [2.26, 2.537, 10.153], [0.412, 2.685, 6.65], [1.203, 8.597, 7.296], [1.874, 0.763, 8.275], [1.94, 2.366, 6.234], [6.335, 6.783, 7.892], [8.22, 6.271, 11.149], [10.326, 4.081, 6.085], [7.068, 9.426, 5.78], [8.041, 10.284, 8.38], [0.317, 2.795, 8.279], [5.374, 8.429, 9.886], [5.833, 9.092, 15.52], [9.375, 7.399, 7.331], [2.1, 6.208, 6.879], [9.219, 7.242, 5.713], [4.06, 9.236, 6.04], [2.875, 1.327, 7.085], [5.671, 0.028, 14.788], [3.12, 4.274, 8.305], [8.546, 5.795, 5.388], [7.796, 1.431, 12.791], [6.313, 9.279, 12.067], [1.636, 7.568, 6.107], [8.322, 7.911, 11.232], [5.764, 4.244, 8.28], [7.222, 5.664, 10.017], [4.801, 1.715, 11.465], [8.265, 1.59, 6.216], [5.094, 7.735, 8.462], [0.517, 6.76, 10.488], [4.753, 2.89, 10.254], [7.68, 10.103, 9.918], [0.289, 7.352, 5.18], [3.415, 0.221, 6.041], [7.792, 5.716, 12.597], [1.082, 7.083, 11.964], [9.588, 9.929, 8.044], [8.708, 2.532, 12.025], [4.465, 0.221, 10.874], [0.616, 1.738, 12.925], [7.849, 1.303, 7.794], [10.303, 8.498, 8.094], [2.657, 5.803, 8.354], [1.632, 5.89, 9.635], [7.112, 9.356, 7.412], [8.732, 4.411, 6.207], [4.313, 8.902, 7.591], [8.168, 8.371, 5.179], [1.113, 1.816, 9.296], [3.957, 8.412, 12.238], [0.166, 8.082, 9.609], [4.19, 2.051, 7.73], [7.878, 3.098, 5.714], [4.334, 9.825, 18.442], [9.245, 0.882, 17.864], [0.608, 5.698, 20.102], [0.49, 0.504, 20.145], [0.72, 4.232, 23.82], [4.855, 5.941, 12.967], [4.222, 4.233, 23.82], [0.721, 9.482, 23.821], [9.473, 1.823, 21.811], [6.18, 9.077, 19.31], [2.968, 7.126, 14.333], [7.721, 9.48, 23.82], [7.758, 9.634, 18.151], [2.466, 5.31, 15.424], [6.05, 7.092, 19.563], [4.223, 9.481, 23.82], [2.453, 6.797, 19.736], [5.972, 9.798, 22.001], [5.97, 1.825, 21.811], [9.473, 9.798, 22.0], [9.194, 9.163, 19.542], [4.371, 0.583, 20.097], [0.487, 4.5, 18.138], [2.471, 8.331, 23.391], [4.218, 7.041, 23.758], [2.448, 5.476, 18.225], [9.472, 3.081, 23.393], [8.027, 1.613, 14.41], [4.222, 5.666, 22.29], [7.724, 4.232, 23.821], [7.724, 7.039, 23.761], [4.223, 1.791, 23.768], [9.422, 7.155, 19.614], [2.471, 4.55, 22.002], [4.719, 8.969, 16.675], [7.347, 8.976, 16.144], [9.472, 4.545, 21.998], [5.972, 3.081, 23.394], [9.472, 8.33, 23.392], [7.724, 0.973, 20.037], [0.722, 7.039, 23.765], [4.223, 0.419, 22.295], [2.466, 7.077, 21.807], [3.901, 8.07, 19.245], [0.722, 1.79, 23.766], [6.18, 3.657, 19.006], [4.408, 4.609, 18.191], [0.467, 9.82, 18.504], [2.474, 1.828, 21.812], [9.631, 3.816, 16.608], [9.575, 1.911, 19.709], [2.472, 3.083, 23.395], [9.861, 8.993, 17.029], [0.997, 8.07, 19.201], [2.259, 1.976, 17.223], [5.973, 4.548, 22.003], [5.973, 7.074, 21.809], [5.903, 1.777, 19.578], [6.08, 3.646, 14.267], [9.094, 3.77, 19.119], [4.31, 5.713, 20.098], [7.723, 0.416, 22.293], [0.721, 5.668, 22.291], [0.862, 2.587, 18.677], [1.704, 9.662, 13.994], [7.722, 1.789, 23.763], [0.723, 0.418, 22.294], [7.74, 6.055, 20.196], [7.724, 5.665, 22.291], [9.475, 7.074, 21.809], [5.972, 8.331, 23.391], [2.473, 9.802, 22.003], [2.496, 3.968, 11.735], [3.978, 2.614, 18.099], [9.128, 7.357, 16.11], [0.712, 1.388, 15.759], [3.368, 1.664, 15.523], [4.267, 4.86, 16.19], [9.655, 6.043, 17.846], [2.009, 1.056, 14.101], [7.749, 4.608, 17.732], [2.357, 10.498, 17.919], [6.016, 0.623, 17.864], [1.684, 3.838, 16.562], [7.837, 7.577, 18.247], [7.327, 2.859, 16.751], [5.974, 5.873, 17.965], [0.767, 6.558, 15.547], [8.467, 10.484, 12.37], [9.228, 2.007, 16.071], [6.544, 5.5, 14.107], [0.934, 7.832, 13.857], [7.696, 5.809, 15.811], [2.269, 4.323, 13.764], [5.637, 2.033, 15.533], [9.519, 7.968, 14.268]]}, "structure_after_r2SCAN": {"cell_angstrom": [10.5, 10.5, 29.0], "elements": "Si O Si O O O O O O Si O O O O Si Si O Si O Si O O O O Si O Si Si O O Si O O Si Si Si O O O Si O Si O O O Si Si Si Si O O O O O O O O O O O Si Si O O Si O O Si O O O O Hf O O O O O O O O O O O Hf Hf Hf O Hf O O O O O Hf Hf O O Hf O Hf O O O Hf O O O O Hf Hf O O Hf O O O O Hf Hf O O Hf Hf O O Hf O O Hf O O O Hf Hf O O O Hf O Hf O Hf O Ce O Zr O O O O Zr Zr O O O O O O O O Zr Zr Zr O O Ce O", "tags": "111010101100101011100001100001100000100110101101111001101110001000011100111121222112111212221112212122221211222122212111211211122111122112212222111111111111111111111111", "positions_angstrom": [[4.969, 9.255, 11.021], [10.691, 1.368, 10.533], [4.218, 7.358, 13.072], [9.895, 1.526, 6.107], [6.237, 1.601, 11.997], [2.95, 8.216, 5.385], [9.647, 5.835, 10.664], [3.954, 6.67, 8.81], [0.57, 3.808, 11.57], [10.282, 2.419, 11.75], [7.539, 0.433, 5.339], [5.524, 9.154, 5.31], [5.528, 7.737, 14.037], [8.316, 4.594, 7.751], [7.747, 9.388, 11.329], [4.426, 3.384, 8.633], [3.564, 2.005, 12.412], [6.95, 5.328, 8.4], [2.326, 2.662, 10.067], [0.412, 2.685, 6.65], [1.203, 8.597, 7.296], [1.874, 0.763, 8.275], [1.94, 2.366, 6.234], [6.308, 6.745, 7.759], [8.155, 6.279, 11.113], [10.326, 4.081, 6.085], [7.068, 9.426, 5.78], [8.041, 10.284, 8.38], [0.317, 2.795, 8.279], [5.506, 8.414, 9.762], [5.791, 9.048, 15.065], [9.375, 7.399, 7.331], [2.1, 6.208, 6.879], [9.219, 7.242, 5.713], [4.06, 9.236, 6.04], [2.875, 1.327, 7.085], [5.522, -0.034, 14.339], [3.12, 4.274, 8.305], [8.546, 5.795, 5.388], [7.77, 1.442, 12.516], [6.27, 9.308, 11.955], [1.636, 7.568, 6.107], [8.293, 7.911, 11.117], [5.764, 4.244, 8.28], [7.198, 5.719, 9.934], [4.751, 1.694, 11.322], [8.265, 1.59, 6.216], [5.113, 7.702, 8.388], [0.475, 6.707, 10.441], [4.773, 2.94, 10.22], [7.648, 10.148, 9.894], [0.289, 7.352, 5.18], [3.415, 0.221, 6.041], [7.59, 5.756, 12.512], [1.196, 7.016, 11.841], [9.588, 9.929, 8.044], [8.666, 2.56, 11.754], [4.46, 0.24, 10.635], [0.195, 1.896, 13.259], [7.849, 1.303, 7.794], [10.303, 8.498, 8.094], [2.657, 5.803, 8.354], [1.574, 5.84, 9.569], [7.112, 9.356, 7.412], [8.732, 4.411, 6.207], [4.313, 8.902, 7.591], [8.168, 8.371, 5.179], [1.167, 1.858, 9.311], [3.888, 8.433, 11.905], [0.132, 8.05, 9.601], [4.19, 2.051, 7.73], [7.878, 3.098, 5.714], [4.408, 9.877, 17.972], [9.293, 0.99, 17.312], [0.702, 5.812, 19.507], [0.536, 0.584, 19.538], [0.759, 4.341, 23.233], [4.618, 5.884, 12.567], [4.261, 4.342, 23.233], [0.76, 9.59, 23.233], [9.512, 1.932, 21.224], [6.291, 9.206, 18.774], [2.947, 7.231, 14.054], [7.761, 9.589, 23.232], [7.826, 9.778, 17.581], [2.511, 5.488, 15.187], [6.128, 7.238, 19.038], [4.262, 9.59, 23.233], [2.486, 6.956, 19.14], [6.012, 9.907, 21.413], [6.009, 1.934, 21.224], [9.512, 9.907, 21.412], [9.272, 9.296, 18.942], [4.432, 0.702, 19.545], [0.535, 4.602, 17.64], [2.51, 8.44, 22.804], [4.258, 7.15, 23.171], [2.55, 5.791, 17.483], [9.512, 3.19, 22.806], [7.925, 1.617, 14.123], [4.261, 5.775, 21.703], [7.763, 4.341, 23.234], [7.763, 7.148, 23.174], [4.262, 1.9, 23.18], [9.489, 7.298, 19.049], [2.511, 4.659, 21.415], [4.734, 8.881, 16.264], [7.327, 9.013, 15.614], [9.512, 4.654, 21.411], [6.011, 3.19, 22.806], [9.512, 8.439, 22.804], [7.749, 1.079, 19.457], [0.761, 7.148, 23.177], [4.262, 0.528, 21.708], [2.505, 7.186, 21.219], [4.023, 8.196, 18.906], [0.762, 1.899, 23.179], [6.286, 3.816, 18.497], [4.518, 4.782, 17.681], [0.51, 9.957, 17.844], [2.513, 1.937, 21.225], [9.809, 3.901, 16.056], [9.625, 1.99, 19.153], [2.511, 3.192, 22.808], [9.875, 9.08, 16.428], [1.042, 8.195, 18.571], [2.394, 2.06, 17.008], [6.012, 4.658, 21.415], [6.012, 7.183, 21.221], [5.935, 1.924, 19.033], [5.927, 3.561, 13.856], [9.192, 3.859, 18.586], [4.3, 5.772, 19.513], [7.762, 0.525, 21.706], [0.761, 5.777, 21.703], [0.983, 2.775, 18.353], [1.751, 9.829, 13.673], [7.761, 1.898, 23.175], [0.763, 0.527, 21.706], [7.804, 6.166, 19.619], [7.763, 5.774, 21.704], [9.514, 7.183, 21.221], [6.011, 8.44, 22.803], [2.512, 9.911, 21.416], [2.636, 4.191, 11.589], [4.151, 2.773, 17.732], [9.065, 7.399, 15.647], [0.873, 1.306, 15.701], [3.453, 1.694, 15.277], [4.458, 5.108, 15.629], [9.651, 6.111, 17.341], [2.049, 1.196, 13.902], [7.818, 4.679, 17.263], [2.489, 10.547, 17.531], [6.047, 0.718, 17.299], [1.866, 3.861, 16.209], [7.91, 7.716, 17.695], [7.473, 2.928, 16.295], [6.046, 6.024, 17.466], [0.746, 6.659, 15.204], [8.482, 10.485, 12.246], [9.434, 2.112, 15.486], [6.25, 5.444, 13.952], [0.934, 7.979, 13.606], [7.668, 5.81, 15.404], [2.338, 4.313, 13.594], [5.746, 1.938, 15.176], [9.499, 7.997, 13.8]]}, "run_times": ["melt and quench of 2 cells with the learned potential PET-MAD, 64 runs (168 atoms): 2,177 to 7,781 s each on 4 vCPUs (AMD EPYC, Intel Xeon).", "r²SCAN relaxation, 128 runs (168 atoms): 385 to 3,536 s each on 16 vCPUs (AMD EPYC, Intel Xeon).", "HSE06 single point, 4 runs (168 atoms): 550 to 2,776 s each on 16 vCPUs (AMD EPYC, Intel Xeon)."]}